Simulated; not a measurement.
{"formula": "Sc4Co", "space_group": "I4/m", "property": "relaxed structure and formation energy", "method": {"name": "r²SCAN", "program": "dft", "known_error": "On magnetic metals in our tests, it missed measured formation enthalpies by 0.08 eV per atom and volumes by 2% on average. Its competing phases and elements may have used any of our builds. Put on one zero, their energies agreed within 0.13 meV per atom in nine of ten, but about one magnetic run in fifty ended in another state."}, "notes": ["A learned potential took the relaxation's first steps, and DFT finished it. No distortion of lower symmetry was looked for, except any that an order of spins or orbitals brings, so the crystal may be unstable against one.", "The hull is built from a list of measured and predicted phases of these elements, in the same method. Most of those were relaxed by a learned potential and then loosely by DFT, which in a few left the potential's cell as it was.", "In our tests the cohesive energies of 22 transition metals missed by 0.4 eV per atom on average, and a compound carries its elements' errors in proportion.", "The states at the Fermi level are averaged over about 0.1 eV.", "The formation energy is relative to hcp Sc (ferromagnetic in r²SCAN, unlike the real metal; the moments lower that metal by about 40 meV per Sc atom) and ferromagnetic fcc Co (lower in r²SCAN than its usual form).", "Our list of phases has no other structure of this formula, so none was compared.", "r²SCAN puts the magnetic metals Cr, Fe and Co too low in energy beside many of their compounds, so one that has been made can seem unstable, most of all where that element is among its competing phases. In our tests, the formation energies of CoSb, Co₂P, Zr₂Co, HfCo₂, FeGe, FeSi and Cr₃Si lay about 0.1 to 0.2 eV per atom above measured ones, but those of Pt's alloys with Cr or Fe (CrPt₃, FePt, FePt₃ and Fe₃Pt) lay about as far below.", "r²SCAN can give a metal moments that are too large, or that the real one lacks, and can choose the wrong order."], "caution": "Some of these results are doubtful; see the notes after them.", "structure": {"cell": {"a": 8.089, "c": 3.246}, "sites": [["Sc", "8h", 0.2405, 0.4258, 0], ["Co", "2a", 0, 0, 0]], "relaxed_in": "r²SCAN", "before_relaxation": {"source": "a calculated one from the Alexandria database", "space_group": "I4/m", "cell": {"a": 8.01, "c": 3.246}, "sites": [["Sc", "8h", 0.2418, 0.4234, 0], ["Co", "2a", 0, 0, 0]]}}, "values": {"formation_energy_eV_per_atom": -0.113, "energy_above_hull_meV_per_atom": 6, "cohesive_energy_eV_per_atom": 4.28, "band_gap_eV": 0.0, "states_at_fermi_level_per_eV_per_atom": 0.58, "unenhanced_sommerfeld_coefficient_mJ_per_K2_per_mol_of_atoms": 1.38, "density_g_per_cm3": 3.73, "volume_Å3_per_atom": 21.24, "magnetic_order": "antiferromagnetic", "kind_of_order_is_decided_in_this_method": true, "net_moment_μB_per_formula_unit": 0.0, "dimensions_of_bonding": 3, "is_polar": false, "nearest_neighbours_Å": {"Sc–Co": 2.72}, "neighbours": {"Sc": "2 Co at 2.72 Å (73° apart) and 10 Sc at 3.09 to 3.31 Å [distorted anticuboctahedron]", "Co": "8 Sc at 2.72 Å [cube]"}, "shortest_distances_of_other_pairs_Å": {"Co–Co": 3.25}, "lowest_mixture_of_other_formulas": [{"formula": "Sc", "share_of_atoms": 0.6}, {"formula": "ScCo", "space_group": "Pm-3m", "share_of_atoms": 0.4, "formation_energy_eV_per_atom": -0.295, "structure_is_from": "the Materials Project"}], "energy_above_that_mixture_meV_per_atom": 6}, "notes_on_the_results": {"notes": ["The relaxed crystal is itself among the listed phases, one from Alexandria.", "In its magnetic order, a distortion strains the crystal by up to 1.7% and shifts atoms by up to 0.03 Å, which is averaged out in the structure that is given."]}, "run_times": {"relaxation_and_ground_state": ["The learned potential PET-OMat, first guess at the structure, which DFT may not use (5 atoms): 9 s on 4 vCPUs (AMD EPYC).", "r²SCAN single point, 7 runs: from 6 s (5 atoms, 81 k-points, spin-polarised) to 22 s (5 atoms, 1,029 k-points, spin-polarised) on 4 vCPUs, summing to 82 s.", "r²SCAN single point, 6 runs (spin-polarised): from 13 s (10 atoms, 192 k-points, light settings) to 2.6 min (20 atoms, 192 k-points, light settings) on 16 vCPUs, summing to 5.0 min.", "r²SCAN single point (20 atoms, 192 k-points, spin-polarised, light settings): 7 s on one H100 GPU.", "r²SCAN relaxation (5 atoms, 375 k-points, spin-polarised, 5 steps): 19 s on 4 vCPUs (AMD EPYC).", "r²SCAN relaxation, 2 runs (spin-polarised): 29 s (10 atoms, 192 k-points, 7 steps) and 2.1 min (20 atoms, 96 k-points, 9 steps) on 16 vCPUs (AMD EPYC).", "r²SCAN single point with band energies (10 atoms, 450 k-points, bands at 283 k-points, spin-polarised): 32 s on 16 vCPUs (AMD EPYC).", "Together these used 2.3 vCPU-hours and 7 s of an H100."]}}